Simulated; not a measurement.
{"formula": "C4H6CuN6S2", "space_group": "P2_1/c", "property": "magnetic ground state among collinear orders", "method": {"name": "r²SCAN+rVV10", "program": "dft", "known_error": "On insulators without a U in our tests, it told rightly whether a magnet has a net moment or is an antiferromagnet in 124 of 135, missed measured ordered moments by 0.4 μB on average, and gave an order to 9 of 22 that really have none. Its competing phases and elements may have used any of our builds. Put on one zero, their energies agreed within 0.13 meV per atom in nine of ten, but about one magnetic run in fifty ended in another state."}, "notes": ["The moments are spins alone, and a site's is that within a sphere whose radius is about 0.4 of its atom's shortest bond.", "A label such as N5 counts that element's sites, in the structure's order.", "Without a U, the gap in r²SCAN+rVV10 of a compound with moments on an open d shell can be several times too narrow."], "caution": "Some of these results are doubtful; see the notes after them.", "values": {"magnetic_order": "antiferromagnetic", "kind_of_order_is_decided_in_this_method": true, "net_moment_μB_per_formula_unit": 0.0, "site_moments_μB": {"Cu": [0.51, -0.51], "N5": [0.07, -0.07], "N6": [0.06, -0.06], "S1": [0.05, -0.05], "S2": [0.05, -0.05]}, "list_of_orders": [{"order": "the ground state's order (spins opposed in none of the Cu–Cu pairs at 3.84 Å, all at 6.69 Å, all at 8.57 Å and none at 8.69 Å)", "energy_meV_per_magnetic_atom": -2.6}, {"order": "spins opposed in none of the Cu–Cu pairs at 3.84 Å, none at 6.69 Å, all at 8.57 Å and all at 8.69 Å", "energy_meV_per_magnetic_atom": -2.2}, {"order": "spins opposed in none of the Cu–Cu pairs at 3.84 Å, all at 6.69 Å, all at 8.57 Å and all at 8.69 Å", "energy_meV_per_magnetic_atom": -2.2}, {"order": "spins opposed in all of the Cu–Cu pairs at 3.84 Å, none at 6.69 Å, none at 8.57 Å and half at 8.69 Å", "energy_meV_per_magnetic_atom": -2.0}, {"order": "parallel spins", "energy_meV_per_magnetic_atom": 0}]}, "structure": {"cell": {"a": 6.69, "b": 3.836, "c": 31.984, "beta": 92.65}, "sites": [["Cu", "4e", 0.243, 0.0101, 0.3747], ["C", "4e", 0.2675, 0.109, 0.7941], ["C", "4e", 0.2643, 0.7404, 0.4618], ["C", "4e", 0.3814, 0.1252, 0.6539], ["C", "4e", 0.3811, 0.2154, 0.1133], ["N", "4e", 0.2254, 0.5579, 0.2576], ["N", "4e", 0.2369, 0.6552, 0.5013], ["N", "4e", 0.438, 0.2158, 0.2981], ["N", "4e", 0.4406, 0.6542, 0.4463], ["N", "4e", 0.4569, 0.0452, 0.3347], ["N", "4e", 0.4582, 0.7333, 0.9075], ["H", "4e", 0.1137, 0.7351, 0.2574], ["H", "4e", 0.1125, 0.7359, 0.5155], ["H", "4e", 0.2532, 0.0724, 0.1001], ["H", "4e", 0.2529, 0.1405, 0.6733], ["H", "4e", 0.3428, 0.613, 0.239], ["H", "4e", 0.3512, 0.5454, 0.5195], ["S", "4e", 0.0709, 0.5534, 0.933], ["S", "4e", 0.0907, 0.0817, 0.8328]], "relaxed_in": "r²SCAN+rVV10", "starting_structure": "a measured one from the Crystallography Open Database"}, "ground_state": {"method": "r²SCAN+rVV10", "program": "dft", "energy_above_hull_meV_per_atom": 229}, "notes_on_the_results": {"notes": ["By their coarse meshes of k-points, the list's energies can be several meV off.", "Spins are parallel out to 3.84 Å, and opposed in all of the Cu–Cu pairs at 6.69 Å and in none at 7.67 Å. The spins form (100) layers 3.2 to 3.4 Å apart, two up and two down.", "This is the lowest state found from 14 collinear starts. The list's distances and energies, per Cu, are from rougher runs with fewer k-points, on the structure relaxed from parallel spins. With the full k-points, and relaxed only where that promised a gain, this state lies 2.6 meV per Cu below parallel spins. Relaxing this order promised next to no gain, so its structure is the one to which the parallel start relaxed. The list leaves out further states, from −1.8 up."]}}